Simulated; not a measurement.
{"material": "amorphous Si₇₇Y₂₃ oxynitride with 52% N", "family": "silicate glasses and oxynitrides", "design": {"base": "Si", "second": "Y", "second_percent": 23, "third": null, "third_percent": 0, "fourth": null, "fourth_percent": 0, "nitrogen": 52}, "nominal_atomic_percent": {"N": 31.17, "O": 28.77, "Si": 30.85, "Y": 9.21}, "method": "One cell of this glass, which learned potentials quenched from the melt and DFT then relaxed. One cell's values scatter about the glass's. Springs kept the hot anions from pairing. So fast a quench leaves more disorder than a real glass has, and the composition may really crystallise or unmix. VASP then calculated the cells in r²SCAN+rVV10 at one k-point, without spin. A cell counts as relaxed if no force is over 0.15 eV/Å. A learned potential proposes how the ions follow a strain or a field, and directions in which it slides are pinned. That can leave one cell's modulus a fifth too high. The moduli are Voigt's averages, an upper bound. Neighbours are counted within 1.32 times the cation's usual distance to its three nearest anions, and their means are over the cations. The mean bond length averages each kind of bond's median. The formation energy is from the elements' crystals and molecules, whose runs had their own cutoff and k-meshes, with no correction. The electrons' responses are plain r²SCAN's. The spectrum is of independent electrons on a finer mesh, with the empty bands raised by HSE06's shift. Tauc's line is fitted where α is 30,000 to 200,000 per cm, and no gap is given where it ends well below the cells' lowest transitions. The index is at 633 nm, from ε∞ in a finite field, with that spectrum's dispersion.", "check_against_measurements": {"summary": "Against measurements on dense films and bulk glasses of oxides and oxynitrides, this method's mean error, and its root-mean-square error in a change, were: density 1% low and 5% (45 cases); Young's modulus 18% low and 21% (29 cases); index 1% high and 3% (34 cases); dielectric constant κ 3% low and 37% (76 cases); Tauc gap 13% low and 23% (31 cases, and 1 with no value). Over amorphous materials of all sorts, they were 1% high and 2% for 50 bond lengths, and 1% high and 13% for 53 coordination numbers. No formation energy or thermal conductivity was compared.", "properties": {"density": {"bar": "met", "least_change_taken_as_resolved": "12%"}, "Young's modulus": {"bar": "missed, with an error in a change of 21% (23% among films), against a bar of 11% and 64% for predicting no change", "least_change_taken_as_resolved": "26%"}, "refractive index": {"bar": "missed, with an error in a change of 4.1% among films, against a bar of 3.5% and 19% for predicting no change", "least_change_taken_as_resolved": "7%"}, "dielectric constant κ": {"bar": "missed, with an error in a change of 37% (45% among films), against a bar of 15% and 90% for predicting no change", "least_change_taken_as_resolved": "45%"}, "Tauc gap": {"bar": "missed, with an error in a change of 23%, against a bar of 9% and 39% for predicting no change", "least_change_taken_as_resolved": "26%"}, "mean bond length": {"bar": "missed, with an error in a change of 2.7% among films, against a bar of 2% and 22% for predicting no change", "least_change_taken_as_resolved": "4%"}, "mean coordination number": {"bar": "missed, with an error in a change of 13% (15% among films), against a bar of 10% and 69% for predicting no change", "least_change_taken_as_resolved": "17%"}}}, "atoms_in_the_cell": {"N": 31, "O": 29, "Si": 31, "Y": 9}, "density_g_per_cm3": 3.494, "youngs_modulus_gpa": 154.344, "mean_coordination": 4.575, "mean_bond_length_angstrom": 1.922, "formation_energy_ev_per_atom": -2.135, "static_dielectric_constant": 9.704, "refractive_index": 1.915, "tauc_gap_ev": 4.636, "bulk_modulus_gpa": 116.274, "shear_modulus_gpa": 60.349, "electronic_dielectric_constant": 3.569, "hse06_gap_between_levels_at_gamma_ev": 4.591, "failures": [], "structure_from_the_learned_potential": {"cubic_cell_side_angstrom": 10.704, "positions_angstrom": {"N": [[3.675, 6.283, 4.802], [9.658, 8.001, 10.256], [5.942, 4.746, 4.26], [7.804, 4.934, 1.376], [2.819, 5.886, 2.171], [1.132, 10.269, 4.729], [5.142, 10.001, 2.584], [2.768, 8.398, 3.293], [4.691, 2.649, 9.088], [1.102, 7.343, 0.643], [6.54, 8.804, 0.105], [3.619, 3.501, 5.047], [10.538, 1.833, 2.752], [6.596, 6.954, 5.268], [8.699, 5.673, 4.057], [10.302, 9.404, 7.321], [6.737, 9.884, 5.242], [8.515, 2.343, 7.778], [5.474, 1.663, 3.692], [8.752, 1.661, 4.871], [2.567, 0.392, 2.536], [1.853, 3.197, 2.346], [10.069, 6.123, 6.389], [0.425, 9.465, 1.949], [0.903, 6.524, 4.423], [3.974, 0.25, 5.06], [1.985, 4.722, 6.525], [2.47, 9.845, 7.092], [3.765, 8.352, 0.839], [7.78, 4.166, 6.226], [9.051, 7.264, 1.983]], "O": [[3.46, 3.801, 0.316], [8.013, 2.259, 2.134], [5.698, 4.93, 10.075], [4.6, 0.082, 10.441], [3.163, 6.249, 10.095], [4.164, 8.687, 9.01], [8.74, 2.978, 10.383], [4.732, 0.198, 7.84], [8.348, 10.596, 2.765], [4.481, 3.722, 2.475], [4.821, 8.493, 6.525], [7.907, 0.551, 9.901], [6.355, 1.833, 6.193], [1.882, 1.733, 6.198], [10.319, 4.662, 2.323], [1.266, 1.308, 0.453], [5.35, 7.366, 2.946], [1.735, 7.378, 6.921], [1.046, 3.234, 9.072], [7.273, 8.427, 7.563], [10.367, 1.025, 9.281], [7.946, 5.47, 8.816], [2.486, 0.924, 9.154], [0.641, 3.556, 4.689], [9.284, 8.237, 4.617], [0.531, 5.864, 9.01], [6.216, 2.71, 0.596], [1.354, 8.513, 9.11], [4.51, 5.104, 7.255]], "Si": [[6.431, 8.467, 6.212], [3.086, 4.219, 1.872], [2.735, 6.889, 0.76], [0.427, 7.27, 9.763], [4.172, 1.068, 9.098], [7.392, 5.283, 5.055], [7.954, 2.438, 6.148], [5.018, 3.539, 10.493], [4.277, 8.577, 2.467], [4.17, 0.485, 3.35], [7.749, 3.349, 0.952], [1.982, 3.212, 5.551], [5.753, 0.625, 5.224], [2.373, 0.175, 5.733], [8.92, 1.399, 3.216], [1.018, 6.152, 6.15], [8.838, 1.734, 9.286], [4.949, 9.027, 10.398], [4.976, 3.315, 3.96], [10.323, 8.094, 1.241], [5.295, 6.362, 4.282], [1.1, 1.743, 9.57], [1.389, 1.577, 2.053], [1.558, 9.691, 3.215], [8.958, 5.61, 2.384], [9.857, 6.718, 4.812], [1.141, 8.838, 7.469], [3.625, 4.997, 5.924], [0.34, 3.464, 3.098], [4.04, 9.421, 7.558], [2.411, 6.754, 3.68]], "Y": [[7.476, 6.609, 10.576], [7.486, 8.597, 3.342], [6.677, 0.37, 1.124], [2.662, 4.719, 8.831], [6.344, 4.139, 8.027], [8.629, 9.389, 8.844], [9.674, 10.213, 5.443], [1.953, 9.776, 0.211], [9.619, 4.603, 7.924]]}}, "structure_relaxed_by_dft": {"cubic_cell_side_angstrom": 10.688, "positions_angstrom": {"N": [[3.672, 6.273, 4.795], [9.643, 7.994, 10.239], [5.936, 4.732, 4.272], [7.774, 4.936, 1.381], [2.805, 5.879, 2.169], [1.134, 10.256, 4.72], [5.148, 9.974, 2.59], [2.77, 8.389, 3.284], [4.671, 2.634, 9.073], [1.101, 7.346, 0.645], [6.544, 8.802, 0.114], [3.608, 3.489, 5.033], [10.519, 1.833, 2.735], [6.593, 6.946, 5.261], [8.69, 5.661, 4.052], [10.285, 9.402, 7.318], [6.751, 9.883, 5.262], [8.51, 2.31, 7.757], [5.479, 1.658, 3.677], [8.729, 1.668, 4.849], [2.578, 0.388, 2.516], [1.854, 3.192, 2.361], [10.05, 6.123, 6.387], [0.427, 9.482, 1.939], [0.902, 6.53, 4.425], [3.97, 0.266, 5.056], [1.976, 4.716, 6.507], [2.473, 9.83, 7.083], [3.774, 8.325, 0.832], [7.791, 4.166, 6.23], [9.046, 7.268, 1.988]], "O": [[3.432, 3.792, 0.31], [7.995, 2.25, 2.117], [5.667, 4.922, 10.059], [4.549, 0.064, 10.43], [3.145, 6.241, 10.071], [4.178, 8.651, 8.986], [8.71, 2.979, 10.358], [4.737, 0.184, 7.828], [8.338, 10.574, 2.754], [4.483, 3.72, 2.461], [4.813, 8.479, 6.49], [7.875, 0.55, 9.894], [6.339, 1.853, 6.189], [1.869, 1.727, 6.203], [10.303, 4.666, 2.308], [1.279, 1.334, 0.447], [5.347, 7.342, 2.94], [1.746, 7.369, 6.928], [1.026, 3.226, 9.029], [7.245, 8.382, 7.575], [10.337, 1.012, 9.292], [7.944, 5.428, 8.821], [2.468, 0.904, 9.126], [0.624, 3.548, 4.686], [9.267, 8.227, 4.616], [0.537, 5.864, 8.994], [6.19, 2.702, 0.597], [1.366, 8.524, 9.107], [4.505, 5.084, 7.244]], "Si": [[6.429, 8.454, 6.205], [3.078, 4.216, 1.874], [2.727, 6.877, 0.758], [0.431, 7.272, 9.748], [4.156, 1.054, 9.079], [7.389, 5.278, 5.057], [7.95, 2.441, 6.134], [4.993, 3.527, 10.475], [4.277, 8.556, 2.461], [4.176, 0.478, 3.345], [7.723, 3.352, 0.947], [1.97, 3.204, 5.543], [5.751, 0.629, 5.231], [2.372, 0.175, 5.727], [8.906, 1.397, 3.2], [1.014, 6.154, 6.153], [8.811, 1.726, 9.274], [4.955, 8.997, 10.378], [4.974, 3.303, 3.949], [10.311, 8.103, 1.24], [5.29, 6.348, 4.283], [1.088, 1.737, 9.545], [1.39, 1.575, 2.054], [1.563, 9.683, 3.206], [8.94, 5.613, 2.378], [9.844, 6.706, 4.809], [1.144, 8.834, 7.464], [3.616, 4.984, 5.912], [0.333, 3.464, 3.089], [4.037, 9.394, 7.539], [2.409, 6.752, 3.679]], "Y": [[7.455, 6.601, 10.546], [7.479, 8.579, 3.319], [6.659, 0.38, 1.131], [2.662, 4.705, 8.818], [6.337, 4.122, 8.016], [8.608, 9.375, 8.831], [9.662, 10.205, 5.439], [2.001, 9.789, 0.195], [9.624, 4.583, 7.922]]}}, "run_times": ["melt and quench on the learned potential PET-MAD-S 1.6 (with VASP's single points, to correct its pressure), 6 runs (100 to 102 atoms): 7,463 to 8,104 s each on 4 vCPUs (AMD EPYC).", "r²SCAN+rVV10 relaxation in VASP, 6 runs (100 to 102 atoms): 206 to 487 s each on 16 vCPUs (AMD EPYC, Intel Xeon).", "r²SCAN response to a field in VASP, 4 runs (100 to 102 atoms): 815 to 2,132 s each on 16 vCPUs (AMD EPYC).", "r²SCAN+rVV10 force constants in VASP, 4 runs (100 to 102 atoms): 329 to 864 s each on 16 vCPUs (AMD EPYC, Intel Xeon).", "r²SCAN+rVV10 elastic constants in VASP, 6 runs (100 to 102 atoms): 511 to 2,420 s each on 16 vCPUs (AMD EPYC, Intel Xeon).", "HSE06 levels in VASP, 4 runs (100 to 102 atoms): 137 to 257 s each on 16 vCPUs (AMD EPYC, Intel Xeon).", "r²SCAN optical spectrum in VASP, 4 runs (100 to 102 atoms): 330 to 793 s each on 16 vCPUs (AMD EPYC, Intel Xeon)."]}